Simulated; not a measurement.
{"material": "amorphous Al₃₉Si₃₅K₂₆ oxide", "family": "silicate glasses and oxynitrides", "design": {"base": "Al", "second": "Si", "second_percent": 35, "third": "K", "third_percent": 26, "fourth": null, "fourth_percent": 0, "nitrogen": 0}, "nominal_atomic_percent": {"Al": 16.15, "K": 10.77, "O": 58.59, "Si": 14.49}, "method": "The learned potential PET-MAD-S 1.6 cooled 6 melts of about 100 atoms (starting temperature 3900 to 4400 K) at 86 to 97 K/ps, with its pressure corrected to DFT's, to 45% of their starting temperature, and then to 300 K in a few ps. r²SCAN+rVV10 then relaxed each glass's atoms and volume at 0 K. Springs kept the hot anions from pairing. So fast a quench leaves more disorder than a real glass has, and the composition may really crystallise or unmix. VASP then calculated the cells in r²SCAN+rVV10 at one k-point, without spin. A cell counts as relaxed if no force is over 0.15 eV/Å. A learned potential proposes how the ions follow a strain or a field, and directions in which it slides are pinned. That can leave one cell's modulus a fifth too high. The moduli are Voigt's averages, an upper bound. Neighbours are counted within 1.32 times the cation's usual distance to its three nearest anions, and their means are over the cations. The mean bond length averages each kind of bond's median. The formation energy is from the elements' crystals and molecules, whose runs had their own cutoff and k-meshes, with no correction. The electrons' responses are plain r²SCAN's. The spectrum is of independent electrons on a finer mesh, with the empty bands raised by HSE06's shift. Tauc's line is fitted where α is 30,000 to 200,000 per cm, and no gap is given where it ends well below the cells' lowest transitions. The index is at 633 nm, from ε∞ in a finite field, with that spectrum's dispersion.", "check_against_measurements": {"summary": "Against measurements on dense films and bulk glasses of oxides and oxynitrides, this method's mean error, and its root-mean-square error in a change, were: density 1% low and 5% (45 cases); Young's modulus 18% low and 21% (29 cases); index 1% high and 3% (34 cases); dielectric constant κ 3% low and 37% (76 cases); Tauc gap 13% low and 23% (31 cases, and 1 with no value). Over amorphous materials of all sorts, they were 1% high and 2% for 50 bond lengths, and 1% high and 13% for 53 coordination numbers. No formation energy or thermal conductivity was compared.", "properties": {"density": {"bar": "met", "least_change_taken_as_resolved": "12%"}, "Young's modulus": {"bar": "missed, with an error in a change of 21% (23% among films), against a bar of 11% and 64% for predicting no change", "least_change_taken_as_resolved": "26%"}, "refractive index": {"bar": "missed, with an error in a change of 4.1% among films, against a bar of 3.5% and 19% for predicting no change", "least_change_taken_as_resolved": "7%"}, "dielectric constant κ": {"bar": "missed, with an error in a change of 37% (45% among films), against a bar of 15% and 90% for predicting no change", "least_change_taken_as_resolved": "45%"}, "Tauc gap": {"bar": "missed, with an error in a change of 23%, against a bar of 9% and 39% for predicting no change", "least_change_taken_as_resolved": "26%"}, "mean bond length": {"bar": "missed, with an error in a change of 2.7% among films, against a bar of 2% and 22% for predicting no change", "least_change_taken_as_resolved": "4%"}, "mean coordination number": {"bar": "missed, with an error in a change of 13% (15% among films), against a bar of 10% and 69% for predicting no change", "least_change_taken_as_resolved": "17%"}}}, "density_g_per_cm3": {"mean": 2.399, "standard_error": 0.042, "cells": 6}, "youngs_modulus_gpa": {"mean": 57.891, "standard_error": 2.068, "cells": 6}, "refractive_index": {"mean": 1.502, "standard_error": 0.013, "cells": 4}, "static_dielectric_constant": {"mean": 6.203, "standard_error": 0.22, "cells": 4}, "tauc_gap_ev": {"mean": 5.886, "standard_error": 0.024, "cells": 4}, "mean_coordination": {"mean": 4.859, "standard_error": 0.06, "cells": 6}, "mean_bond_length_angstrom": {"mean": 2.164, "standard_error": 0.017, "cells": 6}, "formation_energy_ev_per_atom": {"mean": -2.976, "standard_error": 0.004, "cells": 6}, "reuss_lower_bound_on_youngs_modulus_gpa": 51.715, "neighbours": {"Al": {"O": {"number": 4.031, "median_distance_angstrom": 1.756}}, "K": {"O": {"number": 7.246, "median_distance_angstrom": 2.901}}, "O": {"Al": {"number": 1.111, "median_distance_angstrom": 1.756}, "K": {"number": 1.338, "median_distance_angstrom": 2.901}, "Si": {"number": 0.989, "median_distance_angstrom": 1.626}}, "Si": {"O": {"number": 4.0, "median_distance_angstrom": 1.626}}}, "spectrum": {"note": "Near and below the gap it includes the defect states that so fast a quench leaves.", "photon_energy_ev": [4.9, 5.4, 5.9, 6.4, 6.9, 7.4, 7.9, 8.4, 8.9], "epsilon_2": [0.0, 0.003, 0.015, 0.065, 0.142, 0.266, 0.438, 0.625, 0.78]}, "notes_on_the_results": {"remarks": ["HSE06's highest filled and lowest empty levels at Γ, which may be a defect's, lie 5.50, 5.36, 5.42, 5.28 eV apart in the cells. It puts the six levels on each side of the gap 1.02 eV further apart, on average, than r²SCAN does.", "Tauc's line is fitted to the cells' mean r²SCAN spectrum of independent electrons, raised by that much, where α is 30,000 to 200,000 cm⁻¹. α first reaches 10,000 cm⁻¹ at 6.30 eV and 100,000 cm⁻¹ at 7.90 eV.", "The cells' own indices are 1.504, 1.509, 1.530, 1.466, and those cells' mean density is 2.377 g/cm³."]}, "run_times": ["melt and quench on the learned potential PET-MAD-S 1.6 (with VASP's single points, to correct its pressure), 6 runs (96 to 104 atoms): 4,627 to 6,455 s each on 4 vCPUs (AMD EPYC, Intel Xeon).", "r²SCAN+rVV10 relaxation in VASP, 6 runs (96 to 104 atoms): 441 to 1,113 s each on 16 vCPUs (AMD EPYC, Intel Xeon).", "r²SCAN response to a field in VASP, 4 runs (96 to 104 atoms): 1,711 to 2,375 s each on 16 vCPUs (AMD EPYC).", "r²SCAN+rVV10 force constants in VASP, 4 runs (96 to 104 atoms): 775 to 1,136 s each on 16 vCPUs (AMD EPYC).", "r²SCAN+rVV10 elastic constants in VASP, 6 runs (96 to 104 atoms): 822 to 3,517 s each on 16 vCPUs (AMD EPYC, Intel Xeon).", "HSE06 levels in VASP, 4 runs (96 to 104 atoms): 145 to 254 s each on 16 vCPUs (AMD EPYC, Intel Xeon).", "r²SCAN optical spectrum in VASP, 4 runs (96 to 104 atoms): 697 to 856 s each on 16 vCPUs (AMD EPYC)."]}